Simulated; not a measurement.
{"material": "amorphous Al₅₀B₅₀ oxide", "nominal_atomic_percent": {"Al": 20.0, "B": 20.0, "O": 60.0}, "how_its_cells_were_made": "The learned potential PET-MAD-S 1.6 cooled 6 melts of about 100 atoms (starting temperature 3200 to 3600 K) at 88 to 99 K/ps, with its pressure corrected to DFT's, to 45% of their starting temperature, and then to 300 K in a few ps. VASP, in r²SCAN+rVV10 without spin, then relaxed each glass's atoms and volume at 0 K. Springs kept the hot anions from pairing. So fast a quench leaves more disorder than a real glass has, and the composition may really crystallise or unmix.", "cell": "Number 5 of 6. One cell's values scatter about the glass's.", "atoms_in_the_cell": {"Al": 20, "B": 20, "O": 60}, "structure": {"method": "A learned potential's quench, last relaxed in r²SCAN+rVV10 by our DFT code.", "cubic_cell_side_angstrom": 10.437, "positions_angstrom": {"Al": [[2.08, 8.38, 8.66], [10.22, 4.74, 9.44], [3.77, 0.37, 2.54], [9.59, 1.49, 4.42], [3.53, 4.61, 4.73], [4.76, 1.92, 4.86], [2.72, 8.07, 4.43], [4.25, 6.28, 7.59], [6.99, 1.38, 2.84], [7.45, 2.0, 6.38], [7.77, 3.54, 0.38], [5.71, 2.22, 8.82], [0.28, 4.44, 4.74], [2.2, 8.68, 1.64], [7.15, 7.81, 6.78], [9.91, 10.22, 1.93], [1.54, 5.01, 2.17], [0.16, 7.44, 3.4], [10.23, 2.67, 0.67], [8.43, 0.82, 9.14]], "B": [[7.81, 7.3, 4.02], [2.02, 2.72, 9.25], [1.53, 2.02, 2.09], [9.55, 0.06, 6.78], [0.52, 8.58, 6.15], [7.64, 6.92, 9.57], [5.82, 6.5, 2.57], [6.16, 10.15, 6.07], [8.17, 9.1, 0.01], [1.97, 2.13, 4.88], [1.08, 6.66, 10.26], [6.92, 4.33, 2.76], [3.63, 3.7, 7.51], [8.1, 3.55, 4.62], [6.34, 0.27, 0.19], [2.81, 0.34, 10.04], [4.63, 8.43, 6.02], [3.47, 6.3, 2.94], [9.08, 4.37, 6.91], [6.24, 4.95, 9.39]], "O": [[7.25, 5.65, 10.01], [3.59, 6.44, 4.43], [7.13, 9.6, 6.8], [4.55, 6.87, 2.22], [7.23, 9.94, 9.75], [2.73, 1.76, 2.54], [7.52, 4.6, 3.92], [7.16, 3.1, 2.04], [1.6, 7.95, 0.03], [0.99, 3.3, 1.97], [3.62, 4.83, 6.66], [0.96, 8.33, 7.35], [1.88, 3.59, 4.86], [4.9, 3.59, 4.62], [5.23, 1.07, 3.34], [5.92, 1.08, 6.03], [0.19, 6.43, 9.26], [0.41, 5.61, 3.44], [2.67, 1.74, 9.95], [0.88, 1.41, 4.52], [7.94, 7.79, 0.16], [8.9, 7.57, 3.26], [9.02, 1.16, 6.09], [4.67, 2.85, 7.62], [7.28, 1.77, 8.13], [9.03, 4.25, 8.25], [7.43, 2.23, 4.48], [6.22, 5.25, 2.08], [5.31, 9.4, 5.31], [2.22, 7.12, 2.62], [0.73, 3.1, 9.64], [0.55, 8.92, 2.38], [8.82, 0.65, 3.05], [6.56, 7.26, 3.39], [0.98, 7.94, 4.94], [8.67, 1.98, 0.02], [3.2, 7.11, 8.57], [7.89, 7.22, 5.37], [6.68, 0.26, 1.47], [1.38, 5.56, 0.56], [7.7, 7.23, 8.29], [5.4, 1.0, 10.01], [3.31, 8.46, 6.03], [3.13, 9.32, 3.19], [3.12, 1.56, 5.29], [10.1, 4.95, 6.25], [9.36, 4.27, 0.54], [3.16, 4.89, 2.82], [2.48, 3.52, 8.25], [0.56, 1.17, 1.47], [3.11, 10.17, 0.87], [8.03, 3.73, 6.15], [6.29, 3.61, 9.82], [5.37, 5.4, 8.55], [9.61, 0.1, 8.12], [10.0, 9.55, 5.9], [9.25, 9.79, 0.39], [9.49, 3.27, 4.24], [5.35, 7.45, 6.71], [2.58, 10.03, 8.97]]}}, "density": {"method": "The volume that VASP's r²SCAN+rVV10 gave after the learned potential's quench.", "known_error": "It was 4% from the measured density (root mean square) in 45 oxide glasses and dense films.", "g_per_cm3": 2.51}, "thermal_conductivity": {"method": "Calculated by the harmonic theory of Allen and Feldman, in r²SCAN+rVV10 without spin, by our plane-wave PAW DFT code. That relaxed the cell's atoms again at its volume, to 0.003 eV/Å, and found its force constants by perturbation theory, at 500 eV and Γ. They were interpolated to 4×4×4 wavevectors, with the long-ranged forces of the Born charges. A mode's diffusivity sums its couplings to the others by the heat flux, and we gave that sum's delta function a Gaussian's standard deviation of 1.8 meV, which is four spacings of the lower half of the modes. The modes have Bose–Einstein statistics, and the structure is frozen at every temperature. Anharmonicity, the long free paths of sound waves, any electrons' heat and a film's interfaces are left out.", "known_error": "It usually reads low, and it failed its check on films. For about 55 bulk oxide glasses at room temperature, it gave a median 0.8 of the measured value, and 0.65 to 1.1 for eight in ten. About a quarter of those were measured as diffusivities, which we multiplied by our own heat capacities. For 19 oxide and nitride films the median was 0.8 too, but that range was 0.5 to 1.6, and it predicted the changes between one laboratory's films no better than assuming none. In–Zn and In–Ga–Zn oxides read 0.45 to 0.75, and no oxide of Hf or Zr could be checked. Other temperatures are nearly unchecked, and the cold values can be much lower still, as Si₃N₄'s was at 100 K.", "cautions": ["Some of these results are doubtful; see the notes after them."], "at_300_k_w_per_m_k": 0.902, "along_x_y_and_z_at_300_k_w_per_m_k": [0.927, 0.94, 0.838], "by_temperature_w_per_m_k": {"100 K": 0.414, "150 K": 0.591, "200 K": 0.725, "250 K": 0.825, "300 K": 0.902, "400 K": 1.01, "500 K": 1.07, "600 K": 1.11}, "notes_on_the_results": {"cautions": ["In this cell, some interpolated modes away from Γ are imaginary, and are left out.", "In this cell, halving or doubling the Gaussian changes the value at 100 K by 11%."]}}, "dielectric_response": {"method": "Perturbation theory in r²SCAN+rVV10 by our DFT code, on a shifted 2×2×2 mesh, with the ions' part from the harmonic modes at Γ. One soft mode can dominate that part in a cell.", "known_error": "These weren't themselves checked against measurements. In 356 oxide cells both constants were a median 2% above those of a method in VASP, whose static constant erred by about 25% against measured oxides. That one was 1.6 to 1.8 times too high for five of nine films with much La or Zr, and only 0.4 to 0.6 of the four highest measured constants, those of Nb₂O₅, SrTa₂O₆, LaLuO₃ and a bismuth borate.", "electronic_dielectric_constant": 2.47, "static_dielectric_constant": 6.04, "mean_born_charges_e": {"Al": 2.77, "B": 2.2, "O": -1.66}}, "run_times": ["r²SCAN+rVV10 relaxation, perturbation theory with a field and Allen–Feldman sums in our DFT code (100 atoms): 345 s on 16 vCPUs (AMD EPYC)."]}